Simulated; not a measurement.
{"formula": "C9H8N2S", "space_group": "P4_3", "property": "orbital make-up of the electronic states", "method": {"name": "r²SCAN+rVV10, with Löwdin's projections of the states", "program": "our DFT code", "known_error": "In our tests on 61 crystals, our DFT code and VASP agreed within 0.05 eV on a centre and 1 point on a share nine times in ten, but another choice of orbitals often changes a share by 10 to 60% of itself, and typically moves a centre by 0.1 eV, or by 0.3 for an early metal's d and 0.7 for a metal's p."}, "notes": ["Our DFT code projects the states on free atoms' orbitals, made orthogonal by Löwdin's method, and our own script averages over energy, so counts and shares are approximate.", "A shell's centre is the mean energy of the middle 80% of its filled states, over all its element's atoms, and its marks are the means around their 10% and 90% points. Its count includes its share of the bonds, so a formally empty shell has one too.", "Energies are from the valence-band top, and states are counted down to −12 eV. A shell may have gaps between its marks, so its centre is a mean and needn't be a level. Weight in a distant band can pull a mark far out, and the centre too.", "The shares of the highest filled and the lowest empty state are means over any states that are degenerate with them. Those within 0.3 eV can differ, since a flatter band nearby can outweigh that state.", "The rest of the states lies in shells that aren't named, such as most elements' outer s, or in no orbital, as between the atoms.", "The remaining notes are on the crystal's structure and ground state.", "In a crystal of molecules, the gap in r²SCAN+rVV10 was typically 35 to 45% narrower than by G₀W₀ in our tests."], "caution": "Some of these results are doubtful; see the notes after them.", "structure": {"cell": {"a": 11.83, "c": 5.66}, "sites": [["C", "4a", -0.0031, 0.3384, 0.0079], ["C", "4a", 0.0026, 0.2108, 0.5964], ["C", "4a", 0.0764, 0.8143, 0.2707], ["C", "4a", 0.079, 0.7496, 0.4764], ["C", "4a", 0.077, 0.3645, 0.8336], ["C", "4a", 0.0782, 0.2995, 0.6266], ["C", "4a", 0.1566, 0.4578, 0.8677], ["C", "4a", 0.1682, 0.5182, 0.0718], ["C", "4a", 0.2927, 0.5751, 0.75], ["H", "4a", 0.0074, 0.612, 0.6687], ["H", "4a", 0.0048, 0.1612, 0.4352], ["H", "4a", 0.1357, 0.8829, 0.2459], ["H", "4a", 0.1404, 0.7678, 0.6136], ["H", "4a", 0.1246, 0.5095, 0.2381], ["H", "4a", 0.139, 0.3191, 0.4892], ["H", "4a", 0.307, 0.414, 0.4332], ["H", "4a", 0.3746, 0.6082, 0.4405], ["N", "4a", 0.2276, 0.4907, 0.6853], ["N", "4a", 0.3697, 0.6267, 0.614], ["S", "4a", 0.2696, 0.6214, 0.0402]], "relaxed_in": "r²SCAN+rVV10", "starting_structure": "a measured one from the Crystallography Open Database"}, "values": {"filled_shells": {"C 2p": {"electrons_per_atom": 2.8, "centre_eV": -5.33, "lower_mark_eV": -10.0, "upper_mark_eV": -1.5}, "H 1s": {"electrons_per_atom": 0.6, "centre_eV": -6.89, "lower_mark_eV": -10.6, "upper_mark_eV": -3.6}, "N 2p": {"electrons_per_atom": 3.9, "centre_eV": -5.37, "lower_mark_eV": -10.3, "upper_mark_eV": -1.3}, "S 3p": {"electrons_per_atom": 3.8, "centre_eV": -4.11, "lower_mark_eV": -8.1, "upper_mark_eV": -1.6}}, "shares_within_0.3_eV_of_the_valence_band_top_percent": {"C 2p": 62, "N 2p": 24, "S 3p": 13, "the rest": 2}, "shares_within_0.3_eV_of_the_conduction_band_bottom_percent": {"C 2p": 84, "S 3p": 6, "N 2p": 2, "H 1s": 1, "the rest": 7}, "shares_of_the_highest_filled_state_percent": {"C 2p": 57, "N 2p": 29, "S 3p": 13, "the rest": 1}, "shares_of_the_lowest_empty_state_percent": {"C 2p": 83, "S 3p": 8, "N 2p": 1, "H 1s": 1, "the rest": 7}}, "ground_state": {"method": "r²SCAN+rVV10", "program": "our DFT code", "energy_above_hull_meV_per_atom": 196, "magnetic_order": "none"}, "notes_on_the_results": {"notes": ["What a shell has below the lowest energy that is counted, as in the 2s bands of N, O and F, is left out, so its count can be short. That limit may run through a band here, so the marks and centres of H 1s and N 2p may depend on it.", "The remaining notes are on the crystal's structure and ground state.", "Its volume ends 6% smaller than in the measured structure from which it began. The calculation leaves out thermal and zero-point expansion."]}, "run_times": {"this_property": ["Our DFT code, r²SCAN+rVV10 single point with density of states (80 atoms, 45 k-points, 250-point k-mesh for the density of states): 2.1 min on 16 vCPUs (AMD EPYC)."]}}